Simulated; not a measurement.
{"formula": "CeIn2GaCl6", "space_group": "P2_1/c", "property": "electric field gradients and quadrupole couplings", "method": {"name": "r²SCAN+U (U = 1 eV on Ce)", "program": "dft", "known_error": "In our tests on 74 crystals, none a known magnet or with a U, 83 quadrupole couplings lay typically 10% from the measured ones, but small ones can be far off, and in four salts with nearly degenerate d orbitals Fe's Mössbauer splittings were mostly 1.6 to 3 times too large."}, "notes": ["The gradients are for atoms at rest. Vzz is the tensor's principal value of largest size. A coupling is the size of eQVzz/h, for the isotope's tabulated quadrupole moment Q (Stone, IAEA, INDC(NDS)-0833, 2021). A site's number counts its element's sites in the structure's order.", "Spin–orbit coupling is left out, which can move the gradients at and beside Ce and In. In our tests it moved some heavy elements' by next to nothing, and Bi's in Bi₂Se₃ by over half.", "The gradients are those of the magnetic state, whose order, uneven filling of the orbitals or slight distortion can give a site a gradient or an asymmetry that the structure's symmetry forbids. Where it makes a site's atoms differ, the largest is given. An NQR line leaves out the hyperfine field of that order, which would split it.", "The remaining notes are on the crystal's structure and ground state.", "In our tests on UO₂, CeO₂ and CeF₃, the gap in r²SCAN+U was about 1 to 3 eV too narrow (against the measured gaps in Chen and Kaltsoyannis, J. Phys. Chem. C 126, 11426, 2022; Lukens et al., Chemical Science, 2023; and Itoh et al., Journal of Luminescence, 2009).", "r²SCAN+U can choose the wrong magnetic order, or give one to a crystal that really has none."], "caution": "The crystal's structure or ground state is in some doubt; see the notes after the results.", "values": {"sites": {"Ce": {"Vzz_1e21_V_per_m2": null}, "In": {"Vzz_1e21_V_per_m2": 1.34, "asymmetry": 0.69, "isotope": "115In", "quadrupole_coupling_size_MHz": 25.0, "highest_NQR_line_MHz": 4.0}, "Ga": {"Vzz_1e21_V_per_m2": 0.95, "asymmetry": 0.42, "isotope": "69Ga", "quadrupole_coupling_size_MHz": 3.94, "highest_NQR_line_MHz": 2.03}, "Cl1": {"Vzz_1e21_V_per_m2": -3.34, "asymmetry": 0.32, "Vzz_axis": "at 76° to its shortest bond (to Ce)", "isotope": "35Cl", "quadrupole_coupling_size_MHz": 6.59, "highest_NQR_line_MHz": 3.35}, "Cl2": {"Vzz_1e21_V_per_m2": 3.15, "asymmetry": 0.2, "Vzz_axis": "towards a neighbouring Ce", "isotope": "35Cl", "quadrupole_coupling_size_MHz": 6.22, "highest_NQR_line_MHz": 3.13}, "Cl3": {"Vzz_1e21_V_per_m2": 2.09, "asymmetry": 0.65, "Vzz_axis": "at 31° to its shortest bond (to Ce)", "isotope": "35Cl", "quadrupole_coupling_size_MHz": 4.13, "highest_NQR_line_MHz": 2.21}}}, "structure": {"cell": {"a": 7.259, "b": 8.153, "c": 12.476, "beta": 121.61}, "sites": [["Ce", "2a", 0, 0, 0], ["In", "4e", 0.292, 0.0787, 0.7616], ["Ga", "2d", 0.5, 0, 0.5], ["Cl", "4e", 0.1038, 0.0498, 0.2456], ["Cl", "4e", 0.2307, 0.7101, 0.0673], ["Cl", "4e", 0.3667, 0.1657, 0.0423]], "relaxed_in": "r²SCAN+U (U = 1 eV on Ce)", "starting_structure": "a calculated one from the Alexandria database"}, "ground_state": {"method": "r²SCAN+U", "program": "dft", "energy_above_hull_meV_per_atom": 86, "magnetic_order": "ferromagnetic", "kind_of_order_is_decided_in_this_method": false}, "notes_on_the_results": {"notes": ["In 10²¹ V/m², Vzz comes out as +2.27 (asymmetry 0.62) at Ce. That isn't given as a value, since the f shell may be partly filled, and this calculation can't be relied on for which of its orbitals are filled.", "By Löwdin's projections, Cl1's p orbital along the axis of Vzz holds 1.86 electrons, and the two across it 1.78 each on average; Cl2's p orbital along the axis of Vzz holds 1.76 electrons, and the two across it 1.85 each on average; Cl3's p orbital along the axis of Vzz holds 1.77 electrons, and the two across it 1.83 each on average. These counts move charge from anions to cations, so they compare only between sites with like neighbours, and to about 0.03 electron. In our tests an imbalance of under 0.2 electron followed the gradient poorly.", "The remaining notes are on the crystal's structure and ground state.", "The magnetic order is undecided, since the lowest states are too close to rank with confidence. The spins lie 7.3 Å or more apart and hardly couple, so they would be paramagnetic at all but the lowest temperatures.", "The electrons with a U may settle in several states, and this is the lowest that a search found in this cell."]}, "run_times": {"this_property": ["r²SCAN+U single point with electric field gradients (20 atoms, 60 k-points, spin-polarised): 68 s on 16 vCPUs (Intel Xeon).", "r²SCAN+U single point (20 atoms, 60 k-points, spin-polarised): 85 s on 16 vCPUs (Intel Xeon).", "Together these used 41 vCPU-minutes."]}}